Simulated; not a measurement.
{"formula": "Nb2Fe3Ir", "space_group": "P6_3/mmc", "property": "optical response and colour of a metal", "method": {"name": "r²SCAN", "program": "dft", "known_error": "In our tests on 21 metals, its reflectance near 633 nm missed the measured one by 4 percentage points in the median, but by 19 to 28 in copper, TiN and AuAl₂, and in an earlier test by 38 in VN."}, "notes": ["The spectrum is that of independent particles, without local fields or spin–orbit coupling. The free electrons' damping isn't calculated, but taken as 0.1 eV. The transitions between bands are smeared by 0.1 eV, and their lifetimes, which would smooth peaks and dips, are left out.", "A reflectance is a flat surface's at normal incidence, and the colour is that of its mirror reflection in daylight. They and ε are means over polarisations. The film is free-standing and has that mean ε, and the sunlight is AM1.5G. The sphere is far smaller than the wavelength, and a value for a range is a mean over photon energy. The dip is the lowest clear local minimum from 390 to 750 nm, and its place is only rough.", "These are the figures of the magnetic order that is given, and can change much with that order. The plasma energy and colour can be far off if the moments are false.", "The lowest plasmon is taken as the first energy at which ε₁ rises through zero with an ε₂ under 2, or under 5 if that zero is sharp. The strongest peak of energy loss can lie far higher. Over 8 eV ε₁ often grazes zero, so the plasmon can be many eV wide, and another zero could have counted. Its energy hasn't been tested against measurement.", "The remaining notes are on the crystal's structure and ground state.", "r²SCAN puts the magnetic metals Cr, Fe and Co too low in energy beside many of their compounds, so one that has been made can seem unstable, most of all where that element is among its competing phases.", "r²SCAN can give a metal moments that are too large, or that the real one lacks, and can choose the wrong order."], "values": {"unscreened_plasma_energy_of_free_electrons_eV": 2.14, "polarisation_of_plasmon_and_onset": "none, as they are those of the mean ε", "lowest_plasmon_eV": 20.58, "interband_onset_eV": null, "reflectance_percent": {"450 nm": 56, "550 nm": 60, "633 nm": 61, "650 nm": 62}, "permittivity_at_633_nm": {"ε1": -2.9, "ε2": 29}, "dip_in_reflectance": {"wavelength_nm": 420, "reflectance_percent": 54}, "interband_ε2": {"0.5 eV": 143, "0.75 eV": 94, "1 eV": 59, "1.25 eV": 46, "1.5 eV": 35, "2 eV": 28, "3 eV": 21, "5 eV": 10}, "plasmonic_quality_−ε1/ε2_at_633_nm": 0.1, "colour_CIELAB": {"L*": 81, "a*": 0, "b*": 4, "C*": 4}, "sunlight_absorbed_by_an_opaque_piece_percent": 36, "daylight_through_a_10_nm_film_percent": 17, "width_of_hyperbolic_range_eV": 0.0, "absorption_of_a_small_sphere_in_water_um2_per_um3": {"400 to 700 nm": 11, "700 to 1350 nm": 3.6}, "mean_interband_ε2_from_800_to_2500_nm": 69}, "structure": {"cell": {"a": 4.918, "c": 8.184}, "sites": [["Nb", "4f", "1/3", "2/3", 0.0561], ["Fe", "6h", 0.827, 0.654, 0.25], ["Ir", "2a", 0, 0, 0]], "relaxed_in": "r²SCAN", "starting_structure": "a calculated one, made by putting other elements into a structure from the Materials Project or the Crystallography Open Database and relaxing it with the learned potential PET-OMat"}, "ground_state": {"method": "r²SCAN", "program": "dft", "energy_above_hull_meV_per_atom": 54, "magnetic_order": "antiferromagnetic"}, "notes_on_the_results": {"notes": ["The free electrons' plasma energy is 2.14 eV (2.1 across c and 2.2 along c). The mean ε₁ first rises through zero at 9.44 eV, but with an ε₂ of 2.3 that is too damped to count as a plasmon. With such a loss a zero counts only if its width is under a fifth of its energy, and this one's width is 2.29 eV. The lowest zero that is sharp, or has little loss, is the plasmon at 20.58 eV.", "The mean ε₂ of the transitions between bands is already over 1 at 0.3 eV, the lowest energy that is looked at, so no onset is given. A clear window, in which it stays under 1 just above the plasmon, is looked for only where the plasmon lies under 5 eV.", "At 633 nm, depending on the polarisation, it reflects 62% across c and 59% along c, a contrast of 3 points.", "The absorption of a small sphere of it in water has no strong, clear peak between 0.5 and 5 eV, but rises to 51 μm² per μm³ by 5 eV. The sphere's plasmon needs ε₁ near −3.5 and a small ε₂.", "From 2.38 eV to 2.65 eV, ε₁ is negative for one polarisation and positive for another, and that is the widest of several such stretches. But to count as hyperbolic it has to be larger in size than ε₂ in both, and no such range is 0.05 eV wide. Within that stretch it comes nearest at 2.52 eV, where ε is −2.5 + 21i across c and 2.3 + 23i along c."]}, "run_times": {"this_property": ["r²SCAN single point with independent-particle optics (12 atoms, 600 k-points, 205 bands, k·p interpolation between the k-points, spin-polarised): 1.9 min on 16 vCPUs (AMD EPYC)."]}}